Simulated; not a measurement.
{"formula": "LiCu3TiSe4", "space_group": "P-43m", "property": "orbital make-up of the electronic states", "method": {"name": "r²SCAN, with Löwdin's projections of the states", "program": "our DFT code", "known_error": "In our tests on 61 crystals, our DFT code and VASP agreed within 0.05 eV on a centre and 1 point on a share nine times in ten, but another choice of orbitals often changes a share by 10 to 60% of itself, and typically moves a centre by 0.1 eV, or by 0.3 for an early metal's d and 0.7 for a metal's p."}, "notes": ["Our DFT code projects the states on free atoms' orbitals, made orthogonal by Löwdin's method, and our own script averages over energy, so counts and shares are approximate.", "A shell's centre is the mean energy of the middle 80% of its filled states, over all its element's atoms, and its marks are the means around their 10% and 90% points. Its count includes its share of the bonds, so a formally empty shell has one too.", "Energies are from the valence-band top, and states are counted down to −12 eV, or −17 for Ti 3d and Se 4p. A shell may have gaps between its marks, so its centre is a mean and needn't be a level. Weight in a distant band can pull a mark far out, and the centre too.", "The shares of the highest filled and the lowest empty state are means over any states that are degenerate with them. Those within 0.3 eV can differ, since a flatter band nearby can outweigh that state.", "The rest of the states lies in shells that aren't named, such as most elements' outer s, or in no orbital, as between the atoms. Most metals' empty p shells aren't projected on, so their neighbours' counts and shares take in part of that weight.", "These states are calculated without spin–orbit coupling, which would split Se 4p.", "The remaining notes are on the crystal's structure and ground state.", "r²SCAN puts Cu's and Ag's filled d levels too high, so such a compound's gap is typically 0.6 to 1.1 eV too narrow, and can close."], "structure": {"cell": {"a": 5.707}, "sites": [["Li", "1a", 0, 0, 0], ["Cu", "3c", 0, 0.5, 0.5], ["Ti", "1b", 0.5, 0.5, 0.5], ["Se", "4e", 0.2572, 0.2572, 0.2572]], "relaxed_in": "r²SCAN", "starting_structure": "a calculated one, made by putting other elements into a structure from the Materials Project or the Crystallography Open Database and relaxing it with the learned potential PET-OMat"}, "values": {"filled_shells": {"Cu 3d": {"electrons_per_atom": 9.7, "centre_eV": -2.05, "lower_mark_eV": -3.7, "upper_mark_eV": -0.9}, "Ti 3d": {"electrons_per_atom": 2.9, "centre_eV": -2.62, "lower_mark_eV": null, "upper_mark_eV": -0.7}, "Se 4p": {"electrons_per_atom": 4.8, "centre_eV": -3.43, "lower_mark_eV": -5.0, "upper_mark_eV": -0.8}}, "shares_within_0.3_eV_of_the_valence_band_top_percent": {"Se 4p": 47, "Cu 3d": 44, "Ti 3d": 7, "the rest": 3}, "shares_within_0.3_eV_of_the_conduction_band_bottom_percent": {"Ti 3d": 63, "Se 4p": 17, "Cu 3d": 6, "the rest": 14}, "shares_of_the_highest_filled_state_percent": {"Se 4p": 57, "Cu 3d": 41, "the rest": 2}, "shares_of_the_lowest_empty_state_percent": {"Ti 3d": 64, "Se 4p": 15, "Cu 3d": 8, "the rest": 14}}, "ground_state": {"method": "r²SCAN", "program": "our DFT code", "energy_above_hull_meV_per_atom": 0, "magnetic_order": "none"}, "notes_on_the_results": {"notes": ["Part of Ti 3d lies far down, among the s bands, which pull its lower mark down to −6.6 eV, so that isn't given as a value."]}, "run_times": {"this_property": ["Our DFT code, r²SCAN single point with density of states (9 atoms, 5×5×5 k-mesh, 10×10×10 k-mesh for the density of states): 16 s on 16 vCPUs (Intel Xeon)."]}}